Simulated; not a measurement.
{"formula": "La2ZnIn3", "space_group": "Pmm2", "property": "orbital make-up of the electronic states", "method": {"name": "r²SCAN, with Löwdin's projections of the states", "program": "our DFT code", "known_error": "In our tests on 61 crystals, our DFT code and VASP agreed within 0.05 eV on a centre and 1 point on a share nine times in ten, but another choice of orbitals often changes a share by 10 to 60% of itself, and typically moves a centre by 0.1 eV, or by 0.3 for an early metal's d and 0.7 for a metal's p."}, "notes": ["Our DFT code projects the states on free atoms' orbitals, made orthogonal by Löwdin's method, and our own script averages over energy, so counts and shares are approximate.", "A shell's centre is the mean energy of the middle 80% of its filled states, over all its element's atoms, and its marks are the means around their 10% and 90% points. Its count includes its share of the bonds, so a formally empty shell has one too.", "In our tests against measurement (in arXiv:1505.05245 and arXiv:2007.11150), r²SCAN put the d states of Zn and Cd 1.6 to 3.2 eV too high.", "Energies are from the Fermi level, and states are counted down to −12 eV, or −17 for La 5d, Zn 3d, In 5s and In 5p. A shell may have gaps between its marks, so its centre is a mean and needn't be a level. Weight in a distant band can pull a mark far out, and the centre too.", "Densities of states are of both spins, and are converged to about 5%, except beside narrow peaks and in dips. Those at the Fermi level are averaged over about 0.1 eV, so beside a steep edge they take in its tail.", "The rest of the states lies in shells that aren't named, such as most elements' outer s, or in no orbital, as between the atoms. Most metals' empty p shells aren't projected on, so their neighbours' counts and shares take in part of that weight.", "The d shell of La is wide enough to take in part of the neighbours' states, so its weight in the filled states and at the Fermi level can be too high.", "The f shell of La is empty in the free atom, so its count is mixed in from other states, and its weight in the filled states and at the Fermi level depends much on the projection.", "These states are calculated without spin–orbit coupling, which would split In 5p."], "caution": "The crystal's structure or ground state is in some doubt; see the notes after the results.", "values": {"filled_shells": {"La 5d": {"electrons_per_atom": 2.3, "centre_eV": -1.75, "lower_mark_eV": -5.8, "upper_mark_eV": -0.2}, "La 4f": {"electrons_per_atom": 0.1, "centre_eV": -1.34, "lower_mark_eV": -4.1, "upper_mark_eV": -0.2}, "Zn 3d": {"electrons_per_atom": 9.9, "centre_eV": -7.39, "lower_mark_eV": -7.5, "upper_mark_eV": -7.2}, "In 5s": {"electrons_per_atom": 1.1, "centre_eV": -5.87, "lower_mark_eV": -7.7, "upper_mark_eV": -3.0}, "In 5p": {"electrons_per_atom": 2.2, "centre_eV": -2.14, "lower_mark_eV": -5.7, "upper_mark_eV": -0.5}}, "states_at_the_fermi_level_per_eV_per_atom": 0.59, "mean_states_per_eV_per_atom_in_ranges_from_the_fermi_level": {"−1.5 to 0 eV": 0.67, "−0.3 to 0 eV": 0.73, "0 to 0.3 eV": 0.55, "0 to 1.5 eV": 0.61}, "shares_at_the_fermi_level_percent": {"La 5d": 62, "In 5p": 22, "La 4f": 4, "In 5s": 1, "the rest": 10}, "states_at_the_fermi_level_per_eV_per_atom_of_its_element": {"La 5d": 1.11, "La 4f": 0.078, "Zn 3d": 0.011, "In 5s": 0.012, "In 5p": 0.27}}, "structure": {"cell": {"a": 4.014, "b": 4.843, "c": 8.401}, "sites": [["La", "1a", 0, 0, 0], ["La", "1b", 0, 0.5, 0.4929], ["Zn", "1c", 0.5, 0, 0.3258], ["In", "1c", 0.5, 0, 0.6488], ["In", "1d", 0.5, 0.5, 0.1749], ["In", "1d", 0.5, 0.5, 0.8311]], "relaxed_in": "r²SCAN", "starting_structure": "a calculated one from the Alexandria database"}, "ground_state": {"method": "r²SCAN", "program": "our DFT code", "energy_above_hull_meV_per_atom": 29, "magnetic_order": "none"}, "notes_on_the_results": {"notes": ["Within 1.5 eV of the Fermi level the density of states, per eV and atom and averaged over about 0.1 eV, is highest (1.49) at the upper end of that range. Within 1.5 eV of the Fermi level it is lowest (0.40) at +0.85 eV.", "The remaining notes are on the crystal's structure and ground state.", "Another structure of this formula, one built by analogy with a form of Sr₂ZnIn₃, in space group Cm, lies 16 meV per atom below the crystal."]}, "run_times": {"this_property": ["Our DFT code, r²SCAN single point with density of states (6 atoms, 360 k-points, 1,792-point k-mesh for the density of states): 25 s on 16 vCPUs (AMD EPYC)."]}}